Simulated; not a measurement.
{"formula": "LaAgGe2S6", "space_group": "C2/c", "property": "orbital make-up of the electronic states", "method": {"name": "r²SCAN, with Löwdin's projections of the states", "program": "our DFT code", "known_error": "In our tests on 61 crystals, our DFT code and VASP agreed within 0.05 eV on a centre and 1 point on a share nine times in ten, but another choice of orbitals often changes a share by 10 to 60% of itself, and typically moves a centre by 0.1 eV, or by 0.3 for an early metal's d and 0.7 for a metal's p."}, "notes": ["Our DFT code projects the states on free atoms' orbitals, made orthogonal by Löwdin's method, and our own script averages over energy, so counts and shares are approximate.", "A shell's centre is the mean energy of the middle 80% of its filled states, over all its element's atoms, and its marks are the means around their 10% and 90% points. Its count includes its share of the bonds, so a formally empty shell has one too.", "Energies are from the valence-band top, and states are counted down to −12 eV, or −17 for La 5d, Ge 4s, Ge 4p and S 3p. A shell may have gaps between its marks, so its centre is a mean and needn't be a level. Weight in a distant band can pull a mark far out, and the centre too.", "The shares of the highest filled and the lowest empty state are means over any states that are degenerate with them. Those within 0.3 eV can differ, since a flatter band nearby can outweigh that state.", "The rest of the states lies in shells that aren't named, such as most elements' outer s, or in no orbital, as between the atoms. Most metals' empty p shells aren't projected on, so their neighbours' counts and shares take in part of that weight.", "The d shell of La is wide enough to take in part of the neighbours' states, so its weight in the filled states can be too high.", "The f shell of La is empty in the free atom, so its count is mixed in from other states, and its weight in the filled states depends much on the projection.", "r²SCAN puts the empty f levels of La too low, so their share of the lowest empty states can be too high.", "The remaining notes are on the crystal's structure and ground state.", "r²SCAN puts Cu's and Ag's filled d levels too high, so such a compound's gap is typically 0.6 to 1.1 eV too narrow, and can close."], "values": {"filled_shells": {"Ag 4d": {"electrons_per_atom": 9.8, "centre_eV": -2.92, "lower_mark_eV": -4.1, "upper_mark_eV": -1.4}, "La 5d": {"electrons_per_atom": 1.7, "centre_eV": null, "lower_mark_eV": null, "upper_mark_eV": -1.0}, "La 4f": {"electrons_per_atom": 0.2, "centre_eV": -1.45, "lower_mark_eV": -3.6, "upper_mark_eV": -0.4}, "Ge 4s": {"electrons_per_atom": 1.2, "centre_eV": -10.17, "lower_mark_eV": -14.3, "upper_mark_eV": -6.2}, "Ge 4p": {"electrons_per_atom": 2.1, "centre_eV": null, "lower_mark_eV": null, "upper_mark_eV": -2.5}, "S 3p": {"electrons_per_atom": 4.6, "centre_eV": -2.42, "lower_mark_eV": -5.5, "upper_mark_eV": -0.6}}, "shares_within_0.3_eV_of_the_valence_band_top_percent": {"S 3p": 68, "Ag 4d": 20, "La 5d": 1, "Ge 4p": 1, "La 4f": 1, "Ge 4s": 1, "the rest": 8}, "shares_within_0.3_eV_of_the_conduction_band_bottom_percent": {"S 3p": 37, "Ge 4s": 25, "La 5d": 15, "La 4f": 5, "Ge 4p": 5, "Ag 4d": 1, "the rest": 12}, "shares_of_the_highest_filled_state_percent": {"S 3p": 72, "Ag 4d": 19, "La 5d": 2, "the rest": 6}, "shares_of_the_lowest_empty_state_percent": {"S 3p": 38, "Ge 4s": 26, "La 5d": 10, "Ge 4p": 3, "La 4f": 3, "Ag 4d": 2, "the rest": 18}}, "structure": {"cell": {"a": 13.208, "b": 11.428, "c": 6.865, "beta": 111.1}, "sites": [["Ag", "4e", 0, 0.2691, 0.25], ["La", "4e", 0, 0.852, 0.25], ["Ge", "8f", 0.2026, 0.4318, 0.728], ["S", "8f", 0.1192, 0.0606, 0.1607], ["S", "8f", 0.1311, 0.428, 0.9838], ["S", "8f", 0.1453, 0.2601, 0.588]], "relaxed_in": "r²SCAN", "starting_structure": "a calculated one from the Alexandria database"}, "ground_state": {"method": "r²SCAN", "program": "our DFT code", "energy_above_hull_meV_per_atom": 86, "magnetic_order": "none"}, "notes_on_the_results": {"notes": ["Part of La 5d lies far down, among the s bands, which pull its lower mark down to −11.7 eV, and can pull its centre too, which comes out at −3.54 eV, so neither is given as a value.", "Part of Ge 4p lies far down, among the s bands, which pull its lower mark down to −12.8 eV, and can pull its centre too, which comes out at −6.37 eV, so neither is given as a value."]}, "run_times": {"this_property": ["Our DFT code, r²SCAN single point with density of states (20 atoms, 36 k-points, 441-point k-mesh for the density of states): 54 s on 16 vCPUs (AMD EPYC)."]}}